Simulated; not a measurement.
{"formula": "SrLaON", "space_group": "P4/mmm", "property": "refractive index and optical absorption", "method": {"name": "r²SCAN by independent particles, moved to HSE06's gap, without excitons, local fields, phonons or spin–orbit coupling", "program": "dft", "known_error": "In our tests on 54 crystals with direct gaps over 1.2 eV, it missed the refractive index measured below the gap by 3% on average, while Abbe numbers were about a quarter too high, and absorption near the edge was often only half the measured."}, "notes": ["r²SCAN misplaces the f levels of La, so the transitions from or to them are unreliable.", "The onsets share the error of HSE06's gap. In our tests on 150 semiconductors to which it gave 1 to 4 eV, HSE06 missed the measured gap by 0.3 eV on average, and was up to about 1 eV too narrow in ionic ones."], "caution": "Some of these results are doubtful; see the notes after them.", "structure": {"cell": {"a": 3.692, "c": 5.273}, "sites": [["Sr", "1a", 0, 0, 0], ["La", "1d", 0.5, 0.5, 0.5], ["O", "1c", 0.5, 0.5, 0], ["N", "1b", 0, 0, 0.5]], "relaxed_in": "r²SCAN", "starting_structure": "a calculated one from the Open Quantum Materials Database"}, "values": {"refractive_index_at_long_wavelengths": 2.39, "electronic_permittivity": 5.7, "refractive_index_at_589_nm": 2.56, "refractive_index_at_589_nm_by_polarisation": {"across c": 2.72, "along c": 2.24}, "birefringence_at_long_wavelengths": 0.209, "birefringence_at_589_nm": 0.478, "abbe_number": null, "onset_of_direct_absorption_at_1_per_μm_eV": 1.43, "onset_above_band_gap_eV": 0.27, "onset_of_direct_absorption_at_10_per_μm_eV": 2.11, "direct_absorption_at_589_nm_per_μm": 10, "efficiency_of_an_ideal_solar_cell_0.5_μm_thick_by_direct_absorption_percent": 24.7}, "ground_state": {"method": "r²SCAN", "program": "dft", "energy_above_hull_meV_per_atom": 41, "magnetic_order": "none"}, "notes_on_the_results": {"notes": ["Every transition is moved up by 0.65 eV, which makes the least direct gap 1.36 eV, as in HSE06. The band gap in HSE06 is 1.16 eV, and without phonons nothing is absorbed between the two.", "The transition across r²SCAN's least direct gap, at M, is weak: its Kane energy 2|p|²/m is 0.18 eV, as a mean over polarisations (0.00 across c and 0.55 along c). Several states lie at each end, and the Kane energy is summed over those at one end. The first transition at that point whose mean Kane energy is 1 eV or more lies 0.47 eV higher.", "Some polarisation reaches 1 per μm at 1.37 eV, and at 1.58 eV all of them do, a spread of 0.21 eV. By axis, it is first reached at 1.58 eV across c and 1.37 eV along c.", "Up to 8 eV, the mean ε₂, smoothed by 0.1 eV, has peaks of 2.5 at 2.2 eV and 4.4 at 6.1 eV.", "Light of 589 nm lies above the direct gap, so the index there is the real part of a complex one, which we haven't tested and which can change fast with the wavelength. The mean index doesn't rise from 656 nm to 486, where it is 2.66 and 2.35, so it has no Abbe number.", "Sunlight (AM1.5G) offers 41.8 mA/cm² above the band gap of 1.16 eV, of which a film 500 nm thick on a mirror, with no reflection at its front, absorbs 31.2 by direct transitions. With only the radiative loss of a perfect absorber with that gap, a film's efficiency would be 24.7%.", "Spin–orbit coupling, which is left out, narrows the least direct gap by 0.16 eV, and may move the onsets by as much.", "The remaining notes are on the crystal's structure and ground state.", "At its size, the gap in r²SCAN is typically 20 to 40% too narrow, by our tests, and can be under half the real one."]}, "run_times": {"this_property": ["HSE06 single point with band energies (4 atoms, 216 k-points, bands at 2 k-points): 9 s on 16 vCPUs (AMD EPYC).", "r²SCAN single point with independent-particle optics (4 atoms, 490 k-points, 245-point k-mesh for the optics, 49 bands, k·p interpolation between the k-points): 19 s on 4 vCPUs (AMD EPYC).", "r²SCAN single point with independent-particle optics (4 atoms, 490 k-points, 1 k-point for the optics, 24 empty bands): 7 s on 4 vCPUs (AMD EPYC).", "Together these used 4.1 vCPU-minutes."]}}